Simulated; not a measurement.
{"formula": "TlSe", "space_group": "I4/mcm", "property": "Seebeck coefficient against doping and temperature", "of": {"carriers": "electrons"}, "method": {"name": "Boltzmann equation at a constant relaxation time, on r²SCAN's bands with spin–orbit coupling and without rVV10", "program": "The DFT code and BoltzTraP2 26.3.1", "known_error": "In our tests on six undoped semimetals at 300 K, it had the wrong sign in four, and missed the measured coefficients by 9 to 177 μV/K. In later tests with the DFT code on ScAs and WSi₂, whose bands overlap by over 1 eV, it had the right signs, and missed their small coefficients by up to 7 μV/K. In our tests on 18 doped crystals with gaps under 1 eV in r²SCAN, it missed 76 measured coefficients by 24 μV/K in the median, and nine in ten by under 100."}, "notes": ["BoltzTraP2 interpolated the bands from 203 k-points that symmetry leaves distinct, and misses further points near the edges by about 1 meV.", "The undoped values hang on the gap, and the coefficient above all on the assumption that electrons and holes have the same relaxation time.", "Each mass is that of one parabolic band with as many electrons and the same conductivity or Seebeck coefficient. Those are of the electrons alone, and count the undoped crystal's own among them.", "The values without an axis are for grains of all orientations side by side.", "While one sign of carrier conducts, the coefficient depends on how the relaxation time changes with energy, and not on its length. The second set of values has scattering in proportion to the density of states, which in doped crystals missed measurements by more, nearly always falling short, and sometimes had the wrong sign.", "Doping only moves the Fermi level in the static crystal's bands, which is crude at 10²¹ per cm³. Phonon drag and polarons are left out, and whether the crystal can be so doped or so heated isn't calculated."], "caution": "Some of these results are doubtful; see the notes after them.", "values": {"net_doping_per_cm3": [1e+18, 1e+19, 1e+20, 1e+21], "seebeck_coefficient_microvolt_per_K": {"300 K": [-274, -231, -84, -40], "600 K": [-127, -206, -153, -68], "900 K": [-111, -144, -194, -88]}, "seebeck_coefficient_with_scattering_by_density_of_states_microvolt_per_K": {"300 K": [-199, -178, -45, 12], "600 K": [-51, -123, -89, 4], "900 K": [-29, -53, -105, -7]}, "seebeck_coefficient_by_axis_microvolt_per_K": {"a": {"300 K": [-226, -229, -83, -34], "600 K": [-67, -168, -150, -61], "900 K": [-55, -93, -182, -82]}, "c": {"300 K": [-349, -234, -85, -46], "600 K": [-241, -263, -158, -75], "900 K": [-215, -231, -211, -95]}}, "conductivity_over_relaxation_time_1e18_per_ohm_m_s": {"300 K": [0.19, 1.2, 10, 72], "600 K": [1.3, 1.7, 9.8, 68], "900 K": [3.4, 3.6, 9.4, 63]}, "conductivity_over_relaxation_time_by_axis_1e18_per_ohm_m_s": {"a": {"300 K": [0.18, 1.0, 8.9, 55], "600 K": [1.3, 1.6, 8.2, 52], "900 K": [3.3, 3.4, 7.9, 48]}, "c": {"300 K": [0.23, 1.5, 14, 100], "600 K": [1.4, 2.1, 13, 100], "900 K": [3.6, 4.1, 13, 93]}}, "undoped_seebeck_coefficient_microvolt_per_K": {"300 K": -142, "600 K": -113, "900 K": -107}, "undoped_seebeck_coefficient_with_scattering_by_density_of_states_microvolt_per_K": {"300 K": -67, "600 K": -40, "900 K": -26}, "undoped_seebeck_coefficient_by_axis_microvolt_per_K": {"a": {"300 K": -61, "600 K": -51, "900 K": -51}, "c": {"300 K": -309, "600 K": -234, "900 K": -212}}, "undoped_conductivity_over_relaxation_time_1e18_per_ohm_m_s": {"300 K": 0.14, "600 K": 1.3, "900 K": 3.4}, "undoped_conductivity_over_relaxation_time_by_axis_1e18_per_ohm_m_s": {"a": {"300 K": 0.14, "600 K": 1.3, "900 K": 3.3}, "c": {"300 K": 0.14, "600 K": 1.3, "900 K": 3.5}}, "undoped_carriers_of_each_sign_per_cm3": {"300 K": 7.7e+17, "600 K": 7.7e+18, "900 K": 2.3e+19}, "fermi_level_above_the_conduction_band_bottom_eV": {"300 K": [-0.05, 0.0, 0.12, 0.4], "600 K": [-0.07, -0.04, 0.09, 0.38], "900 K": [-0.08, -0.07, 0.05, 0.36]}, "conductivity_mass_in_electron_masses": {"300 K": [0.24, 0.24, 0.27, 0.39], "600 K": [0.27, 0.27, 0.29, 0.41], "900 K": [0.3, 0.31, 0.32, 0.45]}, "seebeck_mass_in_electron_masses": {"300 K": [0.59, 0.59, 0.63, 1.3], "600 K": [0.64, 0.65, 0.69, 1.2], "900 K": [0.73, 0.74, 0.77, 1.0]}, "highest_power_factor_over_relaxation_time_1e10_W_per_m_K2_s": {"300 K": 11, "600 K": 32, "900 K": 53}, "doping_at_that_power_factor_per_cm3": {"300 K": 1e+21, "600 K": 9e+20, "900 K": 6e+20}, "seebeck_coefficient_at_that_power_factor_microvolt_per_K": {"300 K": -40, "600 K": -70, "900 K": -109}, "with_a_coefficient_of_at_least_100_microvolt_per_K": {"highest_power_factor_over_relaxation_time_1e10_W_per_m_K2_s": {"300 K": 8.0, "600 K": 26}, "doping_at_that_power_factor_per_cm3": {"300 K": 4e+19, "600 K": 3e+20}, "seebeck_coefficient_at_that_power_factor_microvolt_per_K": {"300 K": -129, "600 K": -101}}, "gap_of_these_bands_eV": 0.13}, "structure": {"cell": {"a": 8.022, "c": 7.028}, "sites": [["Tl", "4a", 0, 0, 0.25], ["Tl", "4b", 0, 0.5, 0.25], ["Se", "8h", 0.1802, 0.6802, 0]], "relaxed_in": "r²SCAN+rVV10", "starting_structure": "a measured one from the Crystallography Open Database"}, "ground_state": {"method": "r²SCAN+rVV10", "program": "dft", "energy_above_hull_meV_per_atom": 0, "magnetic_order": "none"}, "notes_on_the_results": {"notes": ["The undoped crystal's own electrons and holes change the coefficient by 10 μV/K or more up to 10¹⁸ per cm³ at 300 K, up to 10¹⁹ at 600 K and up to 10²⁰ at 900 K, and the second set's often at heavier doping and lower temperature too. Those values hang on the gap, and on giving electrons and holes the same relaxation time. r²SCAN usually makes a gap too narrow. HSE06 gives these bands a gap of 0.44 eV.", "The bands have a gap of 0.13 eV, against a gap of 0.16 eV without spin–orbit coupling. A narrow gap or an overlap can change much with the method, and these results with it.", "Within 0.3 eV of their bottom, the conduction bands have minima at a point near k = (0.5, 0.5, 0.25) (4 valleys). Here k is in the reciprocal axes of the conventional cell. Valleys with a barrier of under 15 meV between them count as one.", "The highest power factor is sought among the dopings of 10¹⁷ to 10²¹ per cm³ that give the coefficient the carriers' own sign, and leave the Fermi level within 0.5 eV of the gap. At 300 K it is still rising at one of those limits. At 300 and 600 K its coefficient is under 100 μV/K in size, so the carriers' own conduction of heat would leave a poor thermoelectric.", "The remaining notes are on the crystal's structure and ground state.", "Learned potentials relaxed some other structures of this formula and put them higher, and DFT didn't calculate them, so one may still be lower.", "In r²SCAN+rVV10, a gap as narrow as this crystal's is often half the real one, or less."]}, "run_times": {"this_property": ["r²SCAN single point, 2 runs (8 atoms): 5 s (45 k-points) and 16 s (192 k-points) on 4 vCPUs (AMD EPYC).", "r²SCAN single point with band energies, 5 runs (8 atoms, 5×5×5 k-mesh): from 8 s (bands at 16 k-points) to 13 s (bands at 60 k-points) on 4 vCPUs (AMD EPYC), summing to 46 s.", "r²SCAN+SOC single point with band energies, 3 runs (8 atoms, 5×5×5 k-mesh): from 12 s (bands at 27 k-points) to 28 s (bands at 111 k-points) on 16 vCPUs (AMD EPYC), summing to 57 s.", "BoltzTraP2, band interpolation and Boltzmann transport (8 atoms, 4 bands, 203 irreducible k-points): 3 s on 4 vCPUs (AMD EPYC).", "BoltzTraP2, band interpolation and search for valleys (8 atoms, 4 bands, 203 irreducible k-points): 2 s on 4 vCPUs (AMD EPYC).", "Together these used 20 vCPU-minutes."]}}